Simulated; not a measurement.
{"material": "an amorphous solid of 70.1% TeO₂, 24.9% WO₃, 5.0% ZrO₂ by moles", "nominal_atomic_percent": {"O": 69.22, "Te": 21.57, "W": 7.67, "Zr": 1.54}, "how_its_cells_were_made": "The learned potential PET-MAD-S 1.6 cooled 6 melts of about 100 atoms (starting temperature 2700 to 3000 K) at 59 to 67 K/ps, with its pressure corrected to DFT's, to 45% of their starting temperature, and then to 300 K in a few ps. VASP, in r²SCAN+rVV10 without spin, then relaxed each glass's atoms and volume at 0 K. Springs kept the hot anions from pairing. So fast a quench leaves more disorder than a real glass has, and the composition may really crystallise or unmix.", "cell": "Number 2 of 6. One cell's values scatter about the glass's.", "atoms_in_the_cell": {"O": 67, "Te": 21, "W": 7, "Zr": 2}, "structure": {"method": "A learned potential's quench, last relaxed in r²SCAN+rVV10 by our DFT code.", "cubic_cell_side_angstrom": 11.306, "positions_angstrom": {"O": [[4.69, 8.14, 3.6], [1.7, 3.35, 1.81], [2.17, 7.4, 4.03], [2.3, 9.45, 2.24], [4.75, 5.88, 5.8], [3.58, 5.16, 2.93], [9.55, 11.15, 6.58], [10.35, 5.09, 5.49], [0.41, 7.32, 6.37], [2.85, 3.26, 7.61], [7.46, 3.06, 0.35], [4.04, 2.48, 2.44], [9.41, 10.06, 11.05], [7.21, 5.54, 5.99], [10.59, 9.93, 2.0], [1.31, 4.18, 4.15], [1.33, 5.45, 0.14], [3.83, 3.46, 5.02], [7.01, 10.76, 1.86], [7.15, 9.95, 9.38], [5.77, 4.95, 1.32], [0.12, 10.96, 4.47], [10.16, 5.21, 9.84], [2.53, 9.7, 9.03], [8.96, 3.66, 7.68], [8.09, 7.47, 10.41], [3.99, 5.5, 8.23], [7.17, 1.94, 2.95], [2.2, 1.56, 4.1], [0.38, 9.82, 7.23], [6.35, 5.3, 9.75], [11.05, 1.89, 5.5], [5.43, 1.22, 0.75], [8.2, 4.5, 2.63], [3.2, 3.8, 10.17], [10.41, 0.95, 10.46], [5.81, 7.42, 7.92], [8.34, 3.36, 5.1], [6.11, 6.07, 3.61], [1.02, 10.57, 11.25], [3.92, 10.39, 11.3], [9.03, 9.94, 4.31], [2.74, 1.58, 11.23], [5.38, 7.99, 10.52], [7.67, 9.22, 6.87], [8.22, 7.41, 4.55], [9.25, 6.39, 7.64], [10.79, 7.65, 3.65], [5.53, 3.39, 7.08], [6.81, 0.82, 7.7], [10.55, 7.33, 0.33], [4.63, 1.66, 9.21], [0.73, 3.27, 9.56], [4.25, 10.68, 3.63], [3.46, 6.55, 10.34], [6.72, 7.51, 1.5], [6.19, 10.68, 5.54], [10.38, 3.56, 0.63], [7.6, 0.79, 10.66], [2.33, 9.86, 5.2], [9.65, 9.02, 8.59], [3.84, 0.54, 6.34], [0.68, 7.59, 9.09], [11.21, 5.41, 2.45], [9.15, 0.9, 1.47], [2.19, 5.37, 6.15], [0.31, 1.25, 1.77]], "Te": [[1.55, 8.38, 7.55], [2.12, 5.32, 9.69], [4.92, 0.64, 4.88], [8.89, 11.15, 9.58], [7.0, 3.61, 3.87], [9.14, 8.43, 3.18], [6.31, 7.08, 5.25], [0.67, 6.78, 1.37], [7.0, 8.78, 11.18], [10.23, 3.31, 10.01], [9.76, 0.58, 4.79], [11.22, 3.26, 2.32], [7.59, 4.83, 0.79], [3.7, 0.74, 1.29], [5.06, 6.69, 2.09], [9.7, 9.19, 6.69], [1.41, 0.72, 5.55], [2.44, 9.33, 10.85], [2.71, 2.11, 9.32], [6.2, 2.47, 8.53], [6.2, 10.22, 7.5]], "W": [[3.02, 9.03, 3.77], [10.78, 11.24, 0.84], [2.91, 3.59, 3.35], [3.7, 4.54, 6.54], [5.19, 6.52, 9.28], [8.92, 4.99, 6.55], [7.32, 1.04, 1.24]], "Zr": [[9.94, 7.19, 9.59], [0.67, 6.16, 4.76]]}}, "density": {"method": "The volume that VASP's r²SCAN+rVV10 gave after the learned potential's quench.", "known_error": "It was 4% from the measured density (root mean square) in 45 oxide glasses and dense films.", "g_per_cm3": 6.0}, "thermal_conductivity": {"method": "Calculated by the harmonic theory of Allen and Feldman, in r²SCAN+rVV10 without spin, by our plane-wave PAW DFT code. That relaxed the cell's atoms again at its volume, to 0.003 eV/Å, and found its force constants by perturbation theory, at 500 eV and Γ. They were interpolated to 4×4×4 wavevectors, with the long-ranged forces of the Born charges. A mode's diffusivity sums its couplings to the others by the heat flux, and we gave that sum's delta function a Gaussian's standard deviation of 0.99 meV, which is four spacings of the lower half of the modes. The modes have Bose–Einstein statistics, and the structure is frozen at every temperature. Anharmonicity, the long free paths of sound waves, any electrons' heat and a film's interfaces are left out.", "known_error": "It usually reads low, and it failed its check on films. For about 55 bulk oxide glasses at room temperature, it gave a median 0.8 of the measured value, and 0.65 to 1.1 for eight in ten. About a quarter of those were measured as diffusivities, which we multiplied by our own heat capacities. For 19 oxide and nitride films the median was 0.8 too, but that range was 0.5 to 1.6, and it predicted the changes between one laboratory's films no better than assuming none. In–Zn and In–Ga–Zn oxides read 0.45 to 0.75, and no oxide of Hf or Zr could be checked. Other temperatures are nearly unchecked, and the cold values can be much lower still, as Si₃N₄'s was at 100 K.", "cautions": ["Some of these results are doubtful; see the notes after them."], "at_300_k_w_per_m_k": 0.592, "along_x_y_and_z_at_300_k_w_per_m_k": [0.566, 0.587, 0.623], "by_temperature_w_per_m_k": {"100 K": 0.334, "150 K": 0.436, "200 K": 0.505, "250 K": 0.555, "300 K": 0.592, "400 K": 0.64, "500 K": 0.668, "600 K": 0.685}, "notes_on_the_results": {"cautions": ["In this cell, some interpolated modes away from Γ are imaginary, and are left out."]}}, "dielectric_response": {"method": "Perturbation theory in r²SCAN+rVV10 by our DFT code, on a shifted 2×2×2 mesh, with the ions' part from the harmonic modes at Γ. One soft mode can dominate that part in a cell.", "known_error": "These weren't themselves checked against measurements. In 356 oxide cells both constants were a median 2% above those of a method in VASP, whose static constant erred by about 25% against measured oxides. That one was 1.6 to 1.8 times too high for five of nine films with much La or Zr, and only 0.4 to 0.6 of the four highest measured constants, those of Nb₂O₅, SrTa₂O₆, LaLuO₃ and a bismuth borate.", "electronic_dielectric_constant": 4.65, "static_dielectric_constant": 37.1, "mean_born_charges_e": {"O": -2.3, "Te": 4.55, "W": 6.55, "Zr": 6.33}}, "run_times": ["r²SCAN+rVV10 relaxation, perturbation theory with a field and Allen–Feldman sums in our DFT code (97 atoms): 641 s on 16 vCPUs (AMD EPYC)."]}